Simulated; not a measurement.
{"formula": "LiBaGdS3", "space_group": "C2/m", "property": "magnetic ground state among collinear orders", "method": {"name": "r²SCAN", "program": "dft", "known_error": "On compounds whose moments are Gd's in our tests, it told rightly whether a magnet has a net moment or is an antiferromagnet in 74 of 88, and gave a net moment to 14 of the 68 antiferromagnets. Its competing phases and elements may have used any of our builds. Put on one zero, their energies agreed within 0.13 meV per atom in nine of ten, but about one magnetic run in fifty ended in another state."}, "notes": ["The moments are spins alone, and a site's is that within a sphere whose radius is about 0.4 of its atom's shortest bond.", "The gap in r²SCAN is typically 20 to 30% too narrow, by our tests."], "caution": "Some of these results are doubtful; see the notes after them.", "structure": {"cell": {"a": 17.313, "b": 4.094, "c": 8.61, "beta": 103.98}, "sites": [["Li", "4i", 0.006, 0, 0.7008], ["Ba", "4i", 0.3641, 0, 0.9341], ["Gd", "4i", 0.3358, 0, 0.4182], ["S", "2a", 0, 0, 0], ["S", "2d", 0, 0.5, 0.5], ["S", "4i", 0.1693, 0, 0.3647], ["S", "4i", 0.1702, 0, 0.7992]], "relaxed_in": "r²SCAN", "starting_structure": "a calculated one from the Open Quantum Materials Database"}, "values": {"magnetic_order": "antiferromagnetic", "kind_of_order_is_decided_in_this_method": true, "net_moment_μB_per_formula_unit": 0.0, "site_moments_μB": {"Gd": [6.96, -6.96]}, "list_of_orders": [{"order": "the ground state's order (spins opposed in all of the Gd–Gd pairs at 4.09 Å, half at 4.13 Å, all at 5.52 Å and half at 7.39 Å)", "energy_meV_per_magnetic_atom": -2.3}, {"order": "spins opposed in none of the Gd–Gd pairs at 4.09 Å, all at 4.13 Å, all at 5.52 Å and none at 7.39 Å", "energy_meV_per_magnetic_atom": -2.0}, {"order": "spins opposed in none of the Gd–Gd pairs at 4.09 Å, all at 4.13 Å, all at 5.52 Å and all at 7.39 Å", "energy_meV_per_magnetic_atom": -2.0}, {"order": "spins opposed in all of the Gd–Gd pairs at 4.09 Å, half at 4.13 Å, none at 5.52 Å and half at 7.39 Å", "energy_meV_per_magnetic_atom": -1.7}, {"order": "parallel spins", "energy_meV_per_magnetic_atom": 0}]}, "ground_state": {"method": "r²SCAN", "program": "dft", "energy_above_hull_meV_per_atom": 16}, "notes_on_the_results": {"notes": ["By their coarse meshes of k-points, the list's energies can be several meV off.", "The crystal lies 16 meV per atom above another structure of this formula, one from OQMD in space group Cmcm.", "Spins are opposed in all of the Gd–Gd pairs at 4.09 Å and in half at 4.13 Å. The spins form (110) layers 1.3 to 2.7 Å apart, two up and two down. The pairs that S bridges at over 140° are Gd–S–Gd at 5.52 Å (180°), all opposed.", "This is the lowest state found from ten collinear starts. The list's distances and energies, per Gd, are from rougher runs with fewer k-points, on the structure relaxed from parallel spins. With the full k-points, and relaxed only where that promised a gain, this state lies 2.3 meV per Gd below parallel spins. Relaxing this order promised next to no gain, so its structure is the one to which the parallel start relaxed. The list leaves out further states, from −1.3 up."]}}